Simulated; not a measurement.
{"step": "Si–Si + HF → Si–F + H–Si", "site": "a vacancy of O", "place": "0.5 Å into the amorphous SiO₂ from interface 1, the upper (110) face of Si under SiO₂", "stack": "HfO₂/SiO₂ on Si(110)", "series": ["the reactions of one O vacancy (at O100, a vacancy of O) in a stack of HfO₂/SiO₂ on Si(110), by the reagent"], "model": "The clean cell has 290 atoms and is 10.9 × 11.5 Å in the plane. It repeats 15 Å of Si, 5 Å of amorphous SiO₂, 10 Å of amorphous HfO₂ and 5 Å of amorphous SiO₂, with no vacuum. The cell is a periodic stack of 15 Å of Si(110), at its own r²SCAN lattice in the plane, and 10 Å of amorphous HfO₂, of about 8.9 g/cm³, with 5 Å of amorphous SiO₂ between them on each side. The channel's two faces have 20 Si–O and 4 Si–H bonds. The film has just enough oxygen to close every shell. The learned potentials NEP89 and PET-MAD melted the film and cooled it over about 160 ps, with restraints that kept the faces' chosen bonds, the layers and a small dipole, and kept it from crystallising. It was chosen from several such quenches for a clean gap and a weak field in the channel, in r²SCAN. r²SCAN made and undid 24 defects in it, to let it settle, and relaxed its atoms and its period. A real interface has many local structures, and this is only one model.", "method": "Plane-wave PAW DFT in our DFT code, with waves that fade out about a cutoff of 510 eV and end at 561, the one k-point (¼, ¼, ¼) and 0.01 eV of Gaussian smearing. A model of springs sketched routes for this step, with its possible partners and the sides from which they meet. A learned potential followed those, and proposed 2 routes. The meta-GGA r²SCAN took a single point at each one's top, and relaxed the ends of each, with all atoms free in a fixed lattice. It ran a climbing-image nudged elastic band of five inner images on 1 of them. The screened hybrid HSE06 then relaxed that route's ends and band again. The values in the double range-separated hybrid HISS are single points on HSE06's structures. The values in r²SCAN+rVV10 and the GGA RPBE are single points on r²SCAN's structures. The periodic images of each stage's fitted dipole are removed by this study's own model of layered dielectrics. Every functional's start, top and end were solved with a search for lower electronic states. This is one step at one site of one model, and another mechanism can be lower. The energies have no vibrations, tunnelling or temperature.", "known_errors": "Against 10 measured activation energies of H₂'s reaction with dangling bonds and of the H's loss, with zero-point terms, HSE06 was 0.35 eV off on average (16% of their size). That missed our marks, but beat predicting no change between like cases. The others' mean misses were: HISS 0.36 eV (17%), r²SCAN 0.39 eV (18%). At the Si and Ge of a channel, its barriers counted from H₂ in the gas were on average 0.33 eV too low (21%), and its energies to free an H atom 0.48 eV too high (18%). Some of the measured barriers count from H₂ dissolved in the oxide, which could move that first error by 0.1 eV (6%) either way. Those are all in Si, SiGe, SiC or SiO₂, and no other material's, passivant's or step's energy was checked. In 162 cases drawn at random, a wider search from another seed found a top over 0.1 eV lower in r²SCAN for 11, by up to 1.05 eV (65% of its barrier). In 124 cases, VASP's r²SCAN barrier on the same structures differed by 0.01 eV on average (0.9%). A site alone was relaxed once from the clean stack's structure, with no search for lower forms. ", "conventions": "The reaction energy is the end's less the start's. Each is this route's own local minimum, with the reactants or the products side by side, and their lowest form can lie well under it. Atoms keep their numbers in the clean stack, but for added ones and the site's own H, which follow those, and z runs across the layers. Each near atom is given in one periodic image, so a bond may cross the cell's edge. An IAO charge is an atom's charge in our DFT code's intrinsic atomic orbitals.", "bonds_in_HSE06": {"broken": ["Si88–Si175", "F291–H292"], "formed": ["Si88–H292", "Si175–F291"]}, "barrier_eV": {"HSE06": 0.28, "HISS": 0.33, "r²SCAN": 0.22, "r²SCAN+rVV10": 0.22, "RPBE": 0.19}, "reverse_barrier_eV": {"HSE06": 2.53, "HISS": 2.79, "r²SCAN": 2.56, "r²SCAN+rVV10": 2.53, "RPBE": 2.31}, "reaction_energy_eV": {"HSE06": -2.25, "HISS": -2.46, "r²SCAN": -2.33, "r²SCAN+rVV10": -2.3, "RPBE": -2.12}, "eV over the neutral site alone and HF in the gas": {"start": {"HSE06": 1.31, "HISS": 1.34, "r²SCAN": 1.12, "r²SCAN+rVV10": 0.96, "RPBE": 1.69}, "top": {"HSE06": 1.59, "HISS": 1.68, "r²SCAN": 1.35, "r²SCAN+rVV10": 1.18, "RPBE": 1.88}, "end": {"HSE06": -0.94, "HISS": -1.11, "r²SCAN": -1.21, "r²SCAN+rVV10": -1.35, "RPBE": -0.43}}, "agreement_of_the_functionals": {"spread_of_the_barrier": "0.14 eV, or 50% of HSE06's barrier", "all_give_the_reaction_energy_one_sign": true}, "paths": {"HSE06": {"distance_along_it_angstrom": [0.0, 0.7, 1.36, 2.09, 2.74, 3.34, 4.06], "uncorrected_energy_eV": [0.0, 0.08, 0.28, -1.18, -1.98, -2.2, -2.25], "lengths_angstrom": {"Si88–Si175": [2.4, 2.44, 2.6, 2.91, 3.25, 3.33, 3.35], "Si88–H292": [2.59, 2.28, 1.92, 1.5, 1.45, 1.46, 1.46], "Si175–F291": [2.34, 2.19, 1.91, 1.64, 1.59, 1.59, 1.58], "F291–H292": [0.95, 0.95, 1.04, 1.61, 1.88, 2.07, 2.19]}}, "r²SCAN": {"distance_along_it_angstrom": [0.0, 0.46, 1.3, 1.97, 2.26, 3.21, 4.06], "uncorrected_energy_eV": [0.0, 0.03, 0.22, -0.99, -1.58, -2.26, -2.34], "lengths_angstrom": {"Si88–Si175": [2.4, 2.42, 2.58, 2.85, 3.02, 3.32, 3.35], "Si88–H292": [2.61, 2.4, 1.93, 1.53, 1.48, 1.46, 1.46], "Si175–F291": [2.34, 2.27, 1.96, 1.67, 1.63, 1.59, 1.59], "F291–H292": [0.96, 0.95, 1.04, 1.55, 1.71, 2.03, 2.18]}}}, "hydrogen's_vibrations_in_r²SCAN": {"moving_atoms_with_all_others_held": ["H292"], "harmonic_modes_per_cm": {"start": [460, 536, 3148], "top": ["203i", 637, 1911], "end": [582, 766, 2373]}, "zero_point_energy_to_add_eV": {"barrier": {"H": -0.099, "D": -0.07}, "reverse_barrier": {"H": -0.073, "D": -0.051}, "reaction_energy": {"H": -0.026, "D": -0.019}}}, "rates": {"about": "Estimates as (kT/h) exp(−barrier/kT), with any zero-point term above, and with no entropy or tunnelling. They are for atoms that already lie as at that end, so the supply of a reactant isn't in them. A barrier under 0.15 eV has none, nor has a path with no top between its ends, or an end that is held or that lies over a dip. The isotope ratio is from the harmonic partition functions of the modes above. An error of 0.1 eV is a factor of 18 at 125 °C, and of 6 at 400 °C.", "forward at 125 °C": {"log10_per_second": {"HSE06": 10.6, "HISS": 10.0}, "spread_in_decades": 0.6, "rate_over_that_with_D_for_every_moving_H": 2.8}, "forward at 400 °C": {"log10_per_second": {"HSE06": 11.8, "HISS": 11.4}, "spread_in_decades": 0.4, "rate_over_that_with_D_for_every_moving_H": 2.0}, "reverse at 125 °C": {"log10_per_second": {"HSE06": -18.2, "HISS": -21.5, "r²SCAN": -18.6, "r²SCAN+rVV10": -18.2, "RPBE": -15.4}, "spread_in_decades": 6.1, "rate_over_that_with_D_for_every_moving_H": 2.0}, "reverse at 400 °C": {"log10_per_second": {"HSE06": -5.2, "HISS": -7.2, "r²SCAN": -5.5, "r²SCAN+rVV10": -5.2, "RPBE": -3.6}, "spread_in_decades": 3.6, "rate_over_that_with_D_for_every_moving_H": 1.7}}, "electrons_in_HSE06": {"gap of Si, eV": 1.13, "start": {"iao_charges": {"F291": -0.42, "H292": 0.43, "Si175": 1.46, "Si88": -0.18}}, "top": {"iao_charges": {"F291": -0.41, "H292": 0.35, "Si175": 1.61, "Si88": -0.26}}, "end": {"iao_charges": {"F291": -0.53, "H292": -0.12, "Si175": 1.86, "Si88": 0.05}}}, "ends_in_HSE06": {"start": [{"atom": "F291", "bonds_angstrom": {"H292": 0.948}}, {"atom": "H292", "bonds_angstrom": {"F291": 0.948}}, {"atom": "Si175", "bonds_angstrom": {"O189": 1.601, "O209": 1.632, "O167": 1.646, "Si88": 2.4}, "bond_angles_degrees": [95.9, 99.0, 100.1, 103.1, 114.4, 144.3]}, {"atom": "Si88", "bonds_angstrom": {"Si93": 2.353, "Si95": 2.362, "Si73": 2.386, "Si175": 2.4}, "bond_angles_degrees": [103.5, 106.2, 107.6, 107.8, 111.0, 120.0]}], "end": [{"atom": "F291", "bonds_angstrom": {"Si175": 1.582}}, {"atom": "H292", "bonds_angstrom": {"Si88": 1.461}}, {"atom": "Si175", "bonds_angstrom": {"F291": 1.582, "O189": 1.584, "O209": 1.613, "O167": 1.614}, "bond_angles_degrees": [105.5, 105.7, 106.2, 109.7, 113.5, 115.3]}, {"atom": "Si88", "bonds_angstrom": {"H292": 1.461, "Si93": 2.305, "Si73": 2.335, "Si95": 2.34}, "bond_angles_degrees": [88.1, 108.6, 110.7, 111.0, 114.9, 120.8]}]}, "near_atoms_in_HSE06_angstrom": {"start": {"H292": [0.67, 0.38, -0.43], "F291": [0.99, 0.13, 0.42], "Si88": [-1.77, -0.49, -0.28], "Si175": [-0.68, -0.69, 1.85], "Si73": [-0.48, -0.34, -2.28], "O189": [-1.21, 0.6, 2.65], "Si76": [0.81, 1.69, -2.35], "O209": [-1.39, -2.09, 2.27], "Si87": [2.4, 1.99, -0.69], "O167": [0.78, -0.86, 2.59], "O99": [1.82, 2.46, 0.82], "Si78": [0.95, -2.21, -2.24], "Si89": [2.55, -2.06, -0.5], "O101": [2.3, -2.29, 1.12], "Si93": [-3.25, 1.33, -0.09], "Si94": [3.63, 0.0, -0.68], "Si212": [1.71, -2.17, 2.6], "Si95": [-3.07, -2.46, -0.41], "Si125": [-0.75, -3.57, 2.35], "H106": [4.31, 0.25, 0.59], "Si228": [-1.14, 1.32, 4.07], "O105": [-4.27, 0.96, 1.17], "O272": [0.79, -3.49, 2.83], "O107": [-3.81, -2.82, 1.02], "O161": [-3.75, -0.47, 3.38]}, "top, those over 0.1 Å from the start": {"H292": [0.0, 0.0, 0.0], "F291": [0.83, 0.07, 0.63], "Si88": [-1.84, -0.42, -0.34], "Si175": [-0.47, -0.63, 1.85], "O209": [-1.15, -2.1, 1.9], "Si87": [2.31, 1.94, -0.66], "O167": [0.83, -0.91, 2.84], "Si125": [-0.67, -3.61, 2.26]}, "end, those over 0.1 Å from the start": {"H292": [-1.47, -0.06, 0.68], "F291": [0.72, -0.07, 0.71], "Si88": [-2.1, -0.36, -0.6], "Si175": [-0.03, -0.58, 2.01], "O189": [-0.91, 0.53, 2.71], "Si76": [0.71, 1.67, -2.34], "O209": [-0.78, -1.97, 1.69], "Si87": [2.22, 1.88, -0.62], "O167": [1.13, -0.95, 3.08], "O99": [1.71, 2.35, 0.9], "Si78": [0.85, -2.22, -2.2], "Si89": [2.46, -2.12, -0.44], "Si93": [-3.5, 1.44, -0.23], "Si94": [3.5, -0.06, -0.64], "Si212": [1.89, -2.34, 2.75], "Si125": [-0.59, -3.5, 2.19], "H106": [4.26, 0.16, 0.59], "Si228": [-1.04, 1.33, 4.09], "O272": [0.87, -3.61, 2.88]}}, "run_times": ["r²SCAN relaxation in our DFT code (290 atoms): 198 s on 16 vCPUs (AMD EPYC).", "r²SCAN single point with a search for lower states in our DFT code, 5 runs (289 to 291 atoms): 184 to 847 s each on 32 vCPUs (AMD EPYC, Intel Xeon).", "sketches of the reaction's routes from a model of springs: 6 s on 2 vCPUs (AMD EPYC).", "searches for saddles and their ends with a learned potential, and not DFT (291 atoms): 41 s on one shared H100.", "r²SCAN single point in our DFT code, 2 runs (291 atoms): 117 to 118 s each on 16 vCPUs (AMD EPYC).", "r²SCAN relaxation of a reaction's end in our DFT code, 5 runs (289 to 291 atoms): 264 to 781 s each on 16 vCPUs (AMD EPYC, Intel Xeon).", "r²SCAN elastic band in our DFT code (291 atoms): 1,139 s on 32 vCPUs (Intel Xeon).", "HSE06 relaxation in our DFT code (290 atoms): 464 s on 32 vCPUs (AMD EPYC).", "HSE06 single point with a search for lower states in our DFT code (290 atoms): 86 s on one H200.", "HSE06 relaxation of a reaction's end in our DFT code, 3 runs (289 to 291 atoms): 438 to 953 s each on 32 vCPUs (AMD EPYC, AMD EPYC 9755, Intel Xeon).", "HSE06 elastic band in our DFT code (291 atoms): 145 s on one H100.", "HSE06 single point with a search for lower states in our DFT code, 3 runs (291 atoms): 71 to 72 s each on one H100.", "HSE06 single point with a search for lower states in our DFT code (289 atoms): 1,077 s on 60 vCPUs (AMD EPYC).", "HISS single point with a search for lower states in our DFT code, 3 runs (291 atoms): 91 to 92 s each on one H100.", "HISS single point with a search for lower states in our DFT code (290 atoms): 100 s on one H200.", "HISS single point with a search for lower states in our DFT code (289 atoms): 2,422 s on 60 vCPUs (Intel Xeon).", "RPBE single point with a search for lower states in our DFT code, 5 runs (289 to 291 atoms): 92 to 271 s each on 32 vCPUs (AMD EPYC, Intel Xeon).", "r²SCAN+rVV10 single point with a search for lower states in our DFT code, 5 runs (289 to 291 atoms): 112 to 168 s each on 32 vCPUs (AMD EPYC, Intel Xeon).", "r²SCAN displacements of hydrogen in our DFT code, 3 runs (291 atoms): 387 to 893 s each on 16 vCPUs (AMD EPYC, Intel Xeon)."]}